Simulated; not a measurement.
{"formula": "Cs3VCl6·4H2O", "space_group": "Immm", "property": "magnetocrystalline anisotropy and orbital moments", "method": {"name": "r²SCAN with spin–orbit coupling, in the projected form, by second variation", "program": "dft", "known_error": "Our tests hardly cover such a crystal, and so don't give its error. r²SCAN has no unique form for spins that can tilt. On 60 random magnets with small cells, in the DFT code but with older PAW data and coarser k-meshes, the spin–orbit part in its multicollinear form, which we trust less, differed from the projected form's by a median of 21%, and had the other sign for 6. In the projected form, second variation came within 10% of self-consistent runs for 56 of the 58 of those that had both."}, "notes": ["These values belong to the calculated collinear order, which may well not be the real one, and another order would have others.", "The anisotropy is for 0 K, and includes the dipolar energy. We haven't tested the orbital moments against measurements.", "The remaining notes are on the crystal's structure and ground state.", "In our tests on five chlorides and bromides, the gap in r²SCAN with a U was up to 1.5 eV too narrow.", "r²SCAN+U can choose the wrong magnetic order, or give one to a crystal that really has none."], "caution": "Some of these results are doubtful; see the notes after them.", "structure": {"cell": {"a": 6.054, "b": 8.387, "c": 17.791}, "sites": [["Cs", "2a", 0, 0, 0], ["Cs", "4j", 0.5, 0, 0.1862], ["V", "2c", 0.5, 0.5, 0], ["O", "8m", 0.2305, 0, 0.4201], ["H", "16o", 0.1992, 0.4047, 0.1023], ["Cl", "4h", 0, 0.2842, 0.5], ["Cl", "8l", 0, 0.2434, 0.1572]], "relaxed_in": "r²SCAN+U (U = 1 eV on V)", "starting_structure": "a calculated one from the Materials Project"}, "values": {"anisotropy_constant_MJ_per_m3": 0.0, "anisotropy_energy_meV_per_magnetic_atom": 0.0, "hard_axis": "b", "direction_is_clear_of_the_known_error": false, "spin_magnetisation_T": 0.05, "orbital_moments_μB": {"spins along c": {"V": -0.03}, "spins along a": {"V": -0.03}}}, "ground_state": {"method": "r²SCAN+U", "program": "dft", "energy_above_hull_meV_per_atom": 0, "magnetic_order": "ferromagnetic", "kind_of_order_is_decided_in_this_method": false}, "notes_on_the_results": {"notes": ["These values may be far off, even in sign, since it is an insulator whose V has 2 of one spin's d orbitals, and none of the other's, over 80% full.", "Spin–orbit coupling is added to the collinear state by second variation. In r²SCAN the spin moments within atomic spheres are V 1.52 μB. This calculation leaves out the U, so its moments and gap differ from the ground state's. Without spin–orbit coupling, and on a rough k-mesh, the gap is about 1.5 eV.", "The easiest direction comes out as c. Spins along a cost 0.0000 meV per magnetic atom more, and along b, the hardest, 0.1806. The barrier between the first two is K = 0.0000 MJ/m³. K is less than semilocal functionals usually miss by in an insulator, so which direction is easier isn't settled.", "In meV per magnetic atom, the energy along a less that along c is made of +0.0020 from spin–orbit coupling in second variation and −0.0020 from the dipolar fields between the atoms (without a sample's shape). Half the change in each element's spin–orbit energy is Cs +0.0002, V +0.0016, O +0.0000, H +0.0000, Cl +0.0002. That splits what two elements cause together equally between them, and would add up to the first part if second order were exact.", "Orbital moments are means over a site's atoms, projected on orthogonalised (Löwdin) atomic orbitals, in second variation, and positive where parallel to the atom's spin.", "The anisotropy field 2|K|/M would be 0.0002 T and the hardness 0.05, but no field, magnetic hardness or energy product is given as a value, since K's sign isn't settled.", "The dipolar part is summed over the spin density of the run without spin–orbit coupling. It leaves out each atom's field on itself, taking an atom to be all the points that lie nearest to it. With touching spheres as the atoms, it would be −0.0022 meV per magnetic atom, in place of −0.0020.", "In its projected form, r²SCAN sees the spin density only along the direction that is being tested, so a tilt of the spins away from that direction has no exchange field.", "The finest k-mesh has 256 points, with a smearing of 0.05 eV. The directions are compared by their free energies at that smearing. The PAW data and the cutoff, of 594 eV, are the defaults of the DFT code.", "The remaining notes are on the crystal's structure and ground state.", "The magnetic order is undecided, since the lowest states are too close to rank with confidence."]}, "run_times": {"this_property": ["r²SCAN single point (22 atoms, 32 k-points, spin-polarised): 16 s on 4 vCPUs (AMD EPYC).", "NumPy and SciPy, dipolar sum over the spin density: 19 s on 4 vCPUs (AMD EPYC).", "r²SCAN single point with force-theorem magnetic anisotropy, continued from the converged state, 2 runs (22 atoms, 32 k-points, spin-polarised): 44 s and 1.7 min (256-point k-mesh for the non-self-consistent bands) on 4 vCPUs (AMD EPYC).", "Together these used 12 vCPU-minutes."]}}